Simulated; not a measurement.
{"formula": "BaMgCrF7", "space_group": "P2_1/c", "property": "band gap", "method": {"name": "HSE06, without phonons or spin–orbit coupling", "program": "dft", "known_error": "In our tests on 44 magnetic insulators of 3d metals, HSE06 missed the measured gap, mostly an edge of absorption, by 0.7 eV on average, and was usually too wide."}, "notes": ["Excitations within a partly filled d shell can absorb light far below this gap.", "Coordinates of k are in the reciprocal axes of the conventional cell.", "The remaining notes are on the crystal's structure and ground state.", "r²SCAN+U can choose the wrong magnetic order, or give one to a crystal that really has none."], "caution": "The crystal's structure or ground state is in some doubt; see the notes after the results.", "values": {"band_gap_eV": 5.88, "gap_type": "direct", "valence_top_at": "zone-boundary point k = (0.5, 0, 0)", "conduction_bottom_at": "zone-boundary point k = (0.5, 0, 0)", "least_direct_gap_eV": 5.88, "sizes_of_the_largest_moments_within_atomic_spheres_μB": {"Cr": 2.4}}, "structure": {"cell": {"a": 5.516, "b": 9.807, "c": 9.554, "beta": 93.04}, "sites": [["Ba", "4e", 0.2385, 0.1784, 0.0006], ["Mg", "4e", 0.1948, 0.6054, 0.811], ["Cr", "4e", 0.3057, 0.6137, 0.187], ["F", "4e", 0.0267, 0.7123, 0.2495], ["F", "4e", 0.1165, 0.5426, 0.6267], ["F", "4e", 0.1297, 0.047, 0.6312], ["F", "4e", 0.2424, 0.6902, 0.0012], ["F", "4e", 0.3833, 0.5447, 0.3665], ["F", "4e", 0.3906, 0.0503, 0.3736], ["F", "4e", 0.4744, 0.7211, 0.7466]], "relaxed_in": "r²SCAN+U (U = 1 eV on Cr)", "starting_structure": "a calculated one from the Materials Project"}, "ground_state": {"method": "r²SCAN+U", "program": "dft", "energy_above_hull_meV_per_atom": 8, "band_gap_eV": 4.11, "magnetic_order": "ferromagnetic", "kind_of_order_is_decided_in_this_method": false}, "notes_on_the_results": {"notes": ["Both edges belong to the majority spin.", "The conduction bands are as low at the zone-boundary point k = (0.5, 0, −0.5), to within 0.01 eV.", "The remaining notes are on the crystal's structure and ground state.", "The magnetic order is undecided, since the lowest states are too close to rank with confidence.", "The gap depends on the order: in r²SCAN+U and on the same k-points, another state, with opposed spins and no net moment, has a gap that is 0.07 eV wider."]}, "run_times": {"this_property": ["HSE06 single point with band energies (40 atoms, 12 k-points, bands at 8 k-points, spin-polarised): 3.9 min on 16 vCPUs (Intel Xeon)."]}}